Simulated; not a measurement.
{"formula": "AgAsSe2", "space_group": "R-3m", "property": "the band gap in LAK, TASK, mTASK or HLE17, semilocal stand-ins for a hybrid", "method": {"name": "a meta-GGA made for gaps, starting from the crystal as relaxed in r²SCAN", "program": "VASP 6.6.1", "settings": {"functional": "mTASK"}, "run_in": "mTASK", "in_general": "Each meta-GGA is self-consistent on the ground state's structure and magnetic order, without spin–orbit coupling. Against measured gaps, our mean signed errors for s–p semiconductors and for insulators over 4.5 eV were: TASK +0.1 and −0.5 eV, mTASK +0.4 and +0.5, LAK −0.2 and −2.4, HLE17 −0.3 and −1.7, and r²SCAN −0.6 and −2.5. All were low for oxides with empty d shells, and TASK averaged −0.7 in oxides and fluorides. VASP gives the levels, and our own scripts find the band edges. Any check in GPAW calls Libxc through a wrapper of our own for LAK and HLE17, and makes some of its PAW files afresh."}, "values": {"band_gap_in_mTASK_in_eV": 0.36, "excess_of_the_least_direct_gap_over_the_band_gap_in_mTASK_in_eV": 0.89}, "structure": {"cell": {"a": 3.892, "c": 19.619}, "sites": [["Ag", "3a", 0, 0, 0], ["As", "3b", 0, 0, 0.5], ["Se", "6c", 0, 0, 0.2454]], "relaxed_in": "r²SCAN", "starting_structure": "a measured one from the Crystallography Open Database"}, "notes_on_the_results": {"notes": ["Band gap in mTASK, by VASP, on the structure that r²SCAN gave: 0.36 eV, indirect, from a point near k = (0.22, 0.22, 0) to a point near k = (0.24, 0.23, 1.49). The least direct gap is 1.25 eV, at a point near k = (0, 0.19, 0.15). Here k is in the reciprocal axes of the conventional cell.", "Band gap in r²SCAN itself, by our DFT code in the ground state: 0.11 eV, indirect, from a point near k = (0.21, 0.21, 0) to a point near k = (0, 0.18, 0.35)."]}, "run_times": {"this_calculation": ["VASP, mTASK ground state and band-edge search (4 atoms, 256 k-points): 87 s on 16 vCPUs (Intel Xeon)."]}}